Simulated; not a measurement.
{"formula": "K2CdZn2O4", "space_group": "C2/m", "property": "spin–orbit splittings at the band edges", "method": {"name": "r²SCAN with spin–orbit coupling", "program": "dft", "known_error": "In our tests on 11 semiconductors with no atom heavier than tellurium, r²SCAN's split-off energies were typically 5% under the measured ones (in Carrier and Wei, arXiv:cond-mat/0403409), while its gaps are usually too narrow, and its spin splittings have had only one test against measurement (Sakano et al., arXiv:1205.3005)."}, "notes": ["The bands, and so the gap, were made self-consistent with spin–orbit coupling, with no atom moved.", "The crystal has an inversion, which with time reversal keeps every level twofold, so no band's spins are split.", "The remaining notes are on the crystal's structure and ground state.", "The gap of an oxide of Zn, Cd, In or tetravalent Sn in r²SCAN is often half the real one."], "structure": {"cell": {"a": 13.612, "b": 3.356, "c": 6.236, "beta": 108.03}, "sites": [["K", "4i", 0.1235, 0, 0.5292], ["Cd", "2a", 0, 0, 0], ["Zn", "4i", 0.3278, 0, 1.0002], ["O", "4i", 0.217, 0, 0.1718], ["O", "4i", 0.4663, 0, 0.2117]], "relaxed_in": "r²SCAN", "starting_structure": "a calculated one from the Alexandria database"}, "values": {"r²SCAN_gap_without_the_coupling_eV": 1.64, "r²SCAN_gap_with_the_coupling_eV": 1.64, "valence_top_at": "Γ", "conduction_bottom_at": "Γ", "valence_spin_splitting_meV": 0, "valence_spin_splitting_coefficient_α_eV_Å": 0, "conduction_spin_splitting_meV": 0, "conduction_spin_splitting_coefficient_α_eV_Å": 0}, "ground_state": {"method": "r²SCAN", "program": "dft", "energy_above_hull_meV_per_atom": 23, "magnetic_order": "none"}, "notes_on_the_results": {"notes": ["Without the coupling, neither edge is a threefold level that lies clear of the other bands, so no split-off energy is given."]}, "run_times": {"this_property": ["r²SCAN+SOC single point with band energies (9 atoms, 80 k-points, with a search for the band edges over many further k-points): 19 s on 16 vCPUs (Intel Xeon)."]}}